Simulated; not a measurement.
{"formula": "RbHgBrF2", "space_group": "P2_1/m", "property": "spin–orbit splittings at the band edges", "method": {"name": "r²SCAN with spin–orbit coupling", "program": "dft", "known_error": "In our tests on 11 semiconductors with no atom heavier than tellurium, r²SCAN's split-off energies were typically 5% under the measured ones (in Carrier and Wei, arXiv:cond-mat/0403409), while its gaps are usually too narrow, and its spin splittings have had only one test against measurement (Sakano et al., arXiv:1205.3005)."}, "notes": ["The bands, and so the gap, were made self-consistent with spin–orbit coupling, with no atom moved.", "The crystal has an inversion, which with time reversal keeps every level twofold, so no band's spins are split.", "Coordinates of k are in the reciprocal axes of the conventional cell.", "The remaining notes are on the crystal's structure and ground state.", "The gap of a halide in r²SCAN+rVV10 is typically 25 to 35% too narrow, by our tests."], "values": {"r²SCAN_gap_without_the_coupling_eV": 2.77, "r²SCAN_gap_with_the_coupling_eV": 2.7, "valence_top_at": "near k = (0, 0.15, 0)", "conduction_bottom_at": "Γ", "valence_spin_splitting_meV": 0, "valence_spin_splitting_coefficient_α_eV_Å": 0, "conduction_spin_splitting_meV": 0, "conduction_spin_splitting_coefficient_α_eV_Å": 0}, "structure": {"cell": {"a": 6.394, "b": 4.604, "c": 8.298, "beta": 99.67}, "sites": [["Rb", "2e", 0.2124, 0.25, 0.4096], ["Hg", "2e", 0.1858, 0.25, 0.913], ["Br", "2e", 0.5328, 0.25, 0.8101], ["F", "2e", 0.9866, 0.25, 0.6571], ["F", "2e", 0.9817, 0.25, 0.0938]], "relaxed_in": "r²SCAN+rVV10", "starting_structure": "a calculated one from the Alexandria database"}, "ground_state": {"method": "r²SCAN+rVV10", "program": "dft", "energy_above_hull_meV_per_atom": 45, "magnetic_order": "none"}, "notes_on_the_results": {"notes": ["Without the coupling, neither edge is a threefold level that lies clear of the other bands, so no split-off energy is given."]}, "run_times": {"this_property": ["r²SCAN single point, 2 runs (10 atoms): 11 s (50 k-points) and 13 s (160 k-points) on 4 vCPUs (AMD EPYC).", "r²SCAN single point with band energies (10 atoms, 50 k-points, bands at 109 k-points): 4 s on 16 vCPUs (AMD EPYC).", "r²SCAN single point with band energies (10 atoms, 50 k-points, bands at 15 k-points): 9 s on 4 vCPUs (AMD EPYC).", "r²SCAN+SOC single point with band energies (10 atoms, 50 k-points, with a search for the band edges over many further k-points): 6 s on 16 vCPUs (AMD EPYC).", "Together these used 4.9 vCPU-minutes."]}}